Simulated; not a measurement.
{"material": "amorphous Hf₀.₆Sc₀.₄O₁.₅₄N₀.₁₇ on GaN", "family": "amorphous insulators on GaN and silicon carbide", "design": {"channel": "GaN", "host": "Hf", "guest": "Sc", "share": 0.4, "nitrogen": 0.1}, "what": "one periodic stack of amorphous Hf₀.₆Sc₀.₄O₁.₅₄N₀.₁₇ and GaN(0001), with two interfaces", "formula": "Ga120Hf24Sc16H18N128O69", "method": "Quenched from the melt with the learned potential PET-MAD, and partly relaxed in r²SCAN with the channel's inner planes held. The barriers use this stack's line-up, HSE06 edges for the channel, and dielectric-dependent PBE0 edges for the vibrating glass. The channel is two mirrored halves, whose backs are capped with hydrogen and face each other across a gap.", "check_against_measurements": {"summary": "Barriers for holes were compared with 18 photoemission values from three groups, mostly of simple oxides on GaN. A change of insulator within one group's values was 0.63 eV off, against 1.03 eV for predicting no change, but among the metal oxides alone it was hardly better than predicting no change. Barriers for electrons failed the same check (1.6 eV off, no better than no change), and oxynitrides, the interface's own dipole and the other properties are unchecked.", "properties": {"barrier for holes": {"bar": "missed, with an error in a change of 0.63 eV, where 0.5 was allowed and predicting no change gives 1.03", "least_change_taken_as_resolved": "0.65 eV"}}, "failed": {"barrier for electrons": "an error in a change of 1.63 eV, against a bar of 0.50 and 1.60 for predicting no change"}}, "known_limit": "Against 12 measured cases on GaN and SiC, ten of this method's conduction edges were within about 0.8 eV, as often high as low. MgO's was about 3 eV too low, and that of an oxide of Al and Ti 1.5 eV too high. So a change in the barrier for electrons between insulators was no better than predicting none.", "caveats": ["By our own rule, a cell is partly crystallised if its cations' strongest Bragg peak is over half a perfect crystal's. Glassy ones have 0.15 to 0.4 of it, and some lie between.", "The hybrid's gaps of these glasses can miss those of real films by about 2 eV either way. Silica's is 9.9 eV against a measured 8.9 (Afanas'ev and Stesmans, 2000), and MgO's barriers on GaN are 2.3 eV for holes and 0.1 for electrons, against a measured 1.2 and 2.8 (Supardan and colleagues, 2019)."], "against_photoemission": "This very pair wasn't compared. In the check's HfO₂ on GaN, the barrier for holes is 0.31 eV above the median of 2 series of measurements (whose values span 1.3 eV). Nitrogen moves the valence edge, and this design may miss by another amount.", "quench_ps": 13.8, "partly_crystallised": false, "strongest_bragg_peak_of_the_cations": 0.475, "barriers_ev": {"electrons": 1.505, "holes": 0.423}, "r2scan_gap_at_one_k_point_ev": 1.986, "largest_force_left_ev_angstrom": 0.046, "structure_from_learned_potential": {"lattice_angstrom": [[9.567, 5.524, 0.0], [-9.567, 5.524, 0.0], [0.0, 0.0, 44.527]], "sites_fractional": [["Ga", 0.9985, 0.4988, 0.63], ["Ga", 0.1613, 0.8317, 0.63], ["Ga", 0.0004, 0.0005, 0.6295], ["Ga", 0.1665, 0.3318, 0.6295], ["Ga", 0.3304, 0.6694, 0.6293], ["Ga", 0.3346, 0.1681, 0.6299], ["Ga", 0.4984, 0.5025, 0.6281], ["Ga", 0.6669, 0.8347, 0.63], ["Ga", 0.4975, 0.9988, 0.6312], ["Ga", 0.666, 0.3316, 0.629], ["Ga", 0.8307, 0.668, 0.6289], ["Ga", 0.8307, 0.1671, 0.6304], ["N", 0.1628, 0.6653, 0.6155], ["N", 0.3301, 0.9989, 0.6162], ["N", 0.1673, 0.1667, 0.6153], ["N", 0.3298, 0.5015, 0.6156], ["N", 0.5, 0.8339, 0.6156], ["N", 0.5004, 0.3354, 0.6153], ["N", 0.6656, 0.6685, 0.6149], ["N", 0.8331, 0.0016, 0.6162], ["N", 0.6641, 0.1643, 0.6152], ["N", 0.8327, 0.4994, 0.6158], ["N", 0.9984, 0.8342, 0.6151], ["N", 0.9987, 0.333, 0.6161], ["Ga", 0.1661, 0.6665, 0.5716], ["Ga", 0.3331, 0.9998, 0.5722], ["Ga", 0.1669, 0.1665, 0.5717], ["Ga", 0.3326, 0.5002, 0.5716], ["Ga", 0.5004, 0.8338, 0.5719], ["Ga", 0.5, 0.3333, 0.5715], ["Ga", 0.6668, 0.6673, 0.5714], ["Ga", 0.8332, 0.0003, 0.572], ["Ga", 0.6662, 0.1659, 0.5718], ["Ga", 0.8334, 0.4997, 0.5718], ["Ga", 0.0003, 0.8337, 0.5715], ["Ga", 0.9996, 0.3332, 0.572], ["N", 0.0, 0.5, 0.5574], ["N", 0.1667, 0.8333, 0.5574], ["N", 0.0, 0.0, 0.5574], ["N", 0.1667, 0.3333, 0.5574], ["N", 0.3333, 0.6667, 0.5574], ["N", 0.3333, 0.1667, 0.5574], ["N", 0.5, 0.5, 0.5574], ["N", 0.6667, 0.8333, 0.5574], ["N", 0.5, 0.0, 0.5574], ["N", 0.6667, 0.3333, 0.5574], ["N", 0.8333, 0.6667, 0.5574], ["N", 0.8333, 0.1667, 0.5574], ["Ga", 0.0, 0.5, 0.5135], ["Ga", 0.1667, 0.8333, 0.5135], ["Ga", 0.0, 0.0, 0.5135], ["Ga", 0.1667, 0.3333, 0.5135], ["Ga", 0.3333, 0.6667, 0.5135], ["Ga", 0.3333, 0.1667, 0.5135], ["Ga", 0.5, 0.5, 0.5135], ["Ga", 0.6667, 0.8333, 0.5135], ["Ga", 0.5, 0.0, 0.5135], ["Ga", 0.6667, 0.3333, 0.5135], ["Ga", 0.8333, 0.6667, 0.5135], ["Ga", 0.8333, 0.1667, 0.5135], ["N", 0.1667, 0.6667, 0.4991], ["N", 0.3333, 1.0, 0.4991], ["N", 0.1667, 0.1667, 0.4991], ["N", 0.3333, 0.5, 0.4991], ["N", 0.5, 0.8333, 0.4991], ["N", 0.5, 0.3333, 0.4991], ["N", 0.6667, 0.6667, 0.4991], ["N", 0.8333, 1.0, 0.4991], ["N", 0.6667, 0.1667, 0.4991], ["N", 0.8333, 0.5, 0.4991], ["N", 0.0, 0.8333, 0.4991], ["N", 1.0, 0.3333, 0.4991], ["Ga", 0.1667, 0.6667, 0.4551], ["Ga", 0.3333, 1.0, 0.4551], ["Ga", 0.1667, 0.1667, 0.4551], ["Ga", 0.3333, 0.5, 0.4551], ["Ga", 0.5, 0.8333, 0.4551], ["Ga", 0.5, 0.3333, 0.4551], ["Ga", 0.6667, 0.6667, 0.4551], ["Ga", 0.8333, 1.0, 0.4551], ["Ga", 0.6667, 0.1667, 0.4551], ["Ga", 0.8333, 0.5, 0.4551], ["Ga", 0.0, 0.8333, 0.4551], ["Ga", 1.0, 0.3333, 0.4551], ["N", 0.0, 0.5, 0.4408], ["N", 0.1667, 0.8333, 0.4408], ["N", 0.0, 0.0, 0.4408], ["N", 0.1667, 0.3333, 0.4408], ["N", 0.3333, 0.6667, 0.4408], ["N", 0.3333, 0.1667, 0.4408], ["N", 0.5, 0.5, 0.4408], ["N", 0.6667, 0.8333, 0.4408], ["N", 0.5, 0.0, 0.4408], ["N", 0.6667, 0.3333, 0.4408], ["N", 0.8333, 0.6667, 0.4408], ["N", 0.8333, 0.1667, 0.4408], ["Ga", 0.0, 0.5, 0.3968], ["Ga", 0.1667, 0.8333, 0.3968], ["Ga", 0.0, 0.0, 0.3968], ["Ga", 0.1667, 0.3333, 0.3968], ["Ga", 0.3333, 0.6667, 0.3968], ["Ga", 0.3333, 0.1667, 0.3968], ["Ga", 0.5, 0.5, 0.3968], ["Ga", 0.6667, 0.8333, 0.3968], ["Ga", 0.5, 0.0, 0.3968], ["Ga", 0.6667, 0.3333, 0.3968], ["Ga", 0.8333, 0.6667, 0.3968], ["Ga", 0.8333, 0.1667, 0.3968], ["N", 0.1667, 0.6667, 0.3824], ["N", 0.3333, 1.0, 0.3824], ["N", 0.1667, 0.1667, 0.3824], ["N", 0.3333, 0.5, 0.3824], ["N", 0.5, 0.8333, 0.3824], ["N", 0.5, 0.3333, 0.3824], ["N", 0.6667, 0.6667, 0.3824], ["N", 0.8333, 1.0, 0.3824], ["N", 0.6667, 0.1667, 0.3824], ["N", 0.8333, 0.5, 0.3824], ["N", 0.0, 0.8333, 0.3824], ["N", 1.0, 0.3333, 0.3824], ["H", 0.3333, 1.0, 0.3595], ["H", 0.1667, 0.1667, 0.3595], ["H", 0.3333, 0.5, 0.3595], ["H", 0.5, 0.8333, 0.3595], ["H", 0.6667, 0.6667, 0.3595], ["H", 0.6667, 0.1667, 0.3595], ["H", 0.8333, 0.5, 0.3595], ["H", 0.0, 0.8333, 0.3595], ["H", 1.0, 0.3333, 0.3595], ["Ga", 0.0034, 0.5005, 0.0074], ["Ga", 0.1659, 0.8344, 0.9995], ["Ga", 0.0042, 0.0058, 0.0009], ["Ga", 0.1754, 0.3343, 0.9979], ["Ga", 0.3391, 0.6653, 0.9991], ["Ga", 0.3302, 0.1594, 0.9979], ["Ga", 0.5022, 0.4985, 0.0017], ["Ga", 0.6723, 0.8365, 0.9996], ["Ga", 0.4988, 0.9968, 0.999], ["Ga", 0.6662, 0.3306, 0.0011], ["Ga", 0.8378, 0.6719, 0.001], ["Ga", 0.8336, 0.1649, 0.0005], ["N", 0.1714, 0.6672, 0.014], ["N", 0.3341, 0.9981, 0.0147], ["N", 0.1719, 0.1698, 0.0149], ["N", 0.3362, 0.4998, 0.0148], ["N", 0.5032, 0.8322, 0.0141], ["N", 0.4989, 0.3291, 0.0143], ["N", 0.6683, 0.6676, 0.0146], ["N", 0.8346, 0.0009, 0.0151], ["N", 0.6674, 0.1655, 0.0148], ["N", 0.8346, 0.5002, 0.0141], ["N", 0.0015, 0.8374, 0.0153], ["N", 0.0046, 0.3325, 0.0131], ["Ga", 0.1697, 0.6693, 0.0588], ["Ga", 0.334, 0.0006, 0.058], ["Ga", 0.1682, 0.1673, 0.0581], ["Ga", 0.3334, 0.4999, 0.0583], ["Ga", 0.5009, 0.8336, 0.0579], ["Ga", 0.4986, 0.3318, 0.0582], ["Ga", 0.6666, 0.6673, 0.0584], ["Ga", 0.8333, 0.9994, 0.0586], ["Ga", 0.6661, 0.1657, 0.0583], ["Ga", 0.8318, 0.5, 0.0592], ["Ga", 0.0008, 0.8346, 0.0586], ["Ga", 0.001, 0.3311, 0.0586], ["N", 0.0, 0.5, 0.0727], ["N", 0.1667, 0.8333, 0.0727], ["N", 0.0, 0.0, 0.0727], ["N", 0.1667, 0.3333, 0.0727], ["N", 0.3333, 0.6667, 0.0727], ["N", 0.3333, 0.1667, 0.0727], ["N", 0.5, 0.5, 0.0727], ["N", 0.6667, 0.8333, 0.0727], ["N", 0.5, 0.0, 0.0727], ["N", 0.6667, 0.3333, 0.0727], ["N", 0.8333, 0.6667, 0.0727], ["N", 0.8333, 0.1667, 0.0727], ["Ga", 0.0, 0.5, 0.1167], ["Ga", 0.1667, 0.8333, 0.1167], ["Ga", 0.0, 0.0, 0.1167], ["Ga", 0.1667, 0.3333, 0.1167], ["Ga", 0.3333, 0.6667, 0.1167], ["Ga", 0.3333, 0.1667, 0.1167], ["Ga", 0.5, 0.5, 0.1167], ["Ga", 0.6667, 0.8333, 0.1167], ["Ga", 0.5, 0.0, 0.1167], ["Ga", 0.6667, 0.3333, 0.1167], ["Ga", 0.8333, 0.6667, 0.1167], ["Ga", 0.8333, 0.1667, 0.1167], ["N", 0.1667, 0.6667, 0.131], ["N", 0.3333, 1.0, 0.131], ["N", 0.1667, 0.1667, 0.131], ["N", 0.3333, 0.5, 0.131], ["N", 0.5, 0.8333, 0.131], ["N", 0.5, 0.3333, 0.131], ["N", 0.6667, 0.6667, 0.131], ["N", 0.8333, 1.0, 0.131], ["N", 0.6667, 0.1667, 0.131], ["N", 0.8333, 0.5, 0.131], ["N", 0.0, 0.8333, 0.131], ["N", 1.0, 0.3333, 0.131], ["Ga", 0.1667, 0.6667, 0.175], ["Ga", 0.3333, 1.0, 0.175], ["Ga", 0.1667, 0.1667, 0.175], ["Ga", 0.3333, 0.5, 0.175], ["Ga", 0.5, 0.8333, 0.175], ["Ga", 0.5, 0.3333, 0.175], ["Ga", 0.6667, 0.6667, 0.175], ["Ga", 0.8333, 1.0, 0.175], ["Ga", 0.6667, 0.1667, 0.175], ["Ga", 0.8333, 0.5, 0.175], ["Ga", 0.0, 0.8333, 0.175], ["Ga", 1.0, 0.3333, 0.175], ["N", 0.0, 0.5, 0.1894], ["N", 0.1667, 0.8333, 0.1894], ["N", 0.0, 0.0, 0.1894], ["N", 0.1667, 0.3333, 0.1894], ["N", 0.3333, 0.6667, 0.1894], ["N", 0.3333, 0.1667, 0.1894], ["N", 0.5, 0.5, 0.1894], ["N", 0.6667, 0.8333, 0.1894], ["N", 0.5, 0.0, 0.1894], ["N", 0.6667, 0.3333, 0.1894], ["N", 0.8333, 0.6667, 0.1894], ["N", 0.8333, 0.1667, 0.1894], ["Ga", 0.0, 0.5, 0.2333], ["Ga", 0.1667, 0.8333, 0.2333], ["Ga", 0.0, 0.0, 0.2333], ["Ga", 0.1667, 0.3333, 0.2333], ["Ga", 0.3333, 0.6667, 0.2333], ["Ga", 0.3333, 0.1667, 0.2333], ["Ga", 0.5, 0.5, 0.2333], ["Ga", 0.6667, 0.8333, 0.2333], ["Ga", 0.5, 0.0, 0.2333], ["Ga", 0.6667, 0.3333, 0.2333], ["Ga", 0.8333, 0.6667, 0.2333], ["Ga", 0.8333, 0.1667, 0.2333], ["N", 0.1667, 0.6667, 0.2477], ["N", 0.3333, 1.0, 0.2477], ["N", 0.1667, 0.1667, 0.2477], ["N", 0.3333, 0.5, 0.2477], ["N", 0.5, 0.8333, 0.2477], ["N", 0.5, 0.3333, 0.2477], ["N", 0.6667, 0.6667, 0.2477], ["N", 0.8333, 1.0, 0.2477], ["N", 0.6667, 0.1667, 0.2477], ["N", 0.8333, 0.5, 0.2477], ["N", 0.0, 0.8333, 0.2477], ["N", 1.0, 0.3333, 0.2477], ["H", 0.3333, 1.0, 0.2706], ["H", 0.1667, 0.1667, 0.2706], ["H", 0.3333, 0.5, 0.2706], ["H", 0.5, 0.8333, 0.2706], ["H", 0.6667, 0.6667, 0.2706], ["H", 0.6667, 0.1667, 0.2706], ["H", 0.8333, 0.5, 0.2706], ["H", 0.0, 0.8333, 0.2706], ["H", 1.0, 0.3333, 0.2706], ["N", 0.4889, 0.9974, 0.6735], ["Sc", 0.5076, 0.358, 0.6915], ["N", 0.4983, 0.9882, 0.957], ["O", 0.222, 0.1241, 0.8873], ["O", 0.7287, 0.0811, 0.8214], ["O", 0.9657, 0.1737, 0.788], ["O", 0.5805, 0.8408, 0.8539], ["O", 0.0119, 0.4737, 0.7864], ["N", 0.1789, 0.4519, 0.7326], ["O", 0.6514, 0.3142, 0.6707], ["O", 0.6706, 0.8273, 0.6722], ["O", 0.861, 0.8896, 0.8526], ["O", 0.9659, 0.4946, 0.8554], ["Hf", 0.3157, 0.9495, 0.9321], ["O", 0.0586, 0.303, 0.8408], ["Sc", 0.8615, 0.0319, 0.9306], ["O", 0.6254, 0.8038, 0.7753], ["O", 0.8406, 0.6702, 0.6697], ["Hf", 0.3685, 0.1306, 0.7463], ["O", 0.8579, 0.3118, 0.7258], ["O", 0.5718, 0.1621, 0.8508], ["Sc", 0.513, 0.8248, 0.9319], ["O", 0.5578, 0.6149, 0.8302], ["O", 0.6559, 0.3186, 0.9587], ["Hf", 0.3587, 0.4621, 0.7527], ["Sc", 0.1157, 0.3722, 0.7995], ["Hf", 0.3206, 0.8415, 0.6961], ["O", 0.4251, 0.3196, 0.8384], ["O", 0.1467, 0.8014, 0.6716], ["O", 0.984, 0.5988, 0.9086], ["O", 0.858, 0.6884, 0.7854], ["Hf", 0.1703, 0.6935, 0.8803], ["Hf", 0.4229, 0.1959, 0.8718], ["O", 0.573, 0.2621, 0.7251], ["Hf", 0.5922, 0.4596, 0.8158], ["O", 0.8023, 0.3092, 0.9001], ["O", 0.2879, 0.7305, 0.8407], ["Sc", 0.863, 0.1573, 0.751], ["O", 0.6777, 0.1432, 0.7649], ["Hf", 0.9586, 0.6346, 0.695], ["N", 0.4542, 0.9242, 0.7964], ["Sc", 0.668, 0.7235, 0.8667], ["O", 0.1792, 0.5101, 0.8958], ["Hf", 0.3272, 0.5155, 0.9244], ["O", 0.0629, 0.7659, 0.8418], ["O", 0.818, 0.5562, 0.7294], ["Sc", 0.272, 0.1693, 0.8098], ["Hf", 0.8031, 0.4923, 0.8842], ["O", 0.5923, 0.382, 0.8942], ["Sc", 0.7464, 0.3762, 0.7514], ["O", 0.8185, 0.1605, 0.9591], ["Hf", 0.0673, 0.9408, 0.8664], ["O", 0.4946, 0.5111, 0.6697], ["O", 0.0099, 0.0549, 0.9614], ["Hf", 0.913, 0.0842, 0.8311], ["O", 0.3489, 0.8038, 0.9073], ["O", 0.1788, 0.0152, 0.7255], ["O", 0.0256, 0.2235, 0.9135], ["O", 0.7652, 0.5526, 0.8432], ["Hf", 0.0346, 0.3515, 0.6992], ["O", 0.361, 0.6551, 0.9583], ["O", 0.8733, 0.8446, 0.733], ["O", 0.3419, 0.1956, 0.6713], ["Sc", 0.4679, 0.7371, 0.8179], ["Hf", 0.4919, 0.3217, 0.9363], ["O", 0.8565, 0.125, 0.8708], ["Hf", 0.7126, 0.6934, 0.7575], ["O", 0.4218, 0.9913, 0.7317], ["O", 0.6708, 0.0038, 0.911], ["O", 0.5417, 0.6022, 0.7274], ["O", 0.2196, 0.999, 0.7811], ["Hf", 0.6508, 0.153, 0.6954], ["O", 0.5243, 0.4936, 0.9596], ["Sc", 0.6702, 0.6637, 0.9363], ["O", 0.9969, 0.4941, 0.6739], ["Hf", 0.9884, 0.3334, 0.8815], ["O", 0.9782, 0.9461, 0.9103], ["O", 0.0049, 0.0053, 0.6711], ["O", 0.7884, 0.6658, 0.9002], ["O", 0.3368, 0.6896, 0.6712], ["Sc", 0.6502, 0.036, 0.8658], ["Hf", 0.9375, 0.5844, 0.8128], ["Sc", 0.1671, 0.1517, 0.6961], ["O", 0.8232, 0.1767, 0.6724], ["O", 0.3489, 0.3499, 0.9121], ["Hf", 0.994, 0.7717, 0.9279], ["O", 0.1223, 0.7305, 0.7269], ["Hf", 0.5982, 0.143, 0.8056], ["O", 0.7024, 0.0026, 0.7234], ["Sc", 0.18, 0.6138, 0.7571], ["O", 0.3514, 0.2966, 0.7265], ["O", 0.1166, 0.732, 0.7857], ["Sc", 0.4955, 0.6742, 0.6909], ["Sc", 0.0587, 0.8477, 0.7548], ["O", 0.3979, 0.7523, 0.7284], ["O", 0.5591, 0.5005, 0.7746], ["O", 0.1544, 0.3164, 0.6711], ["Hf", 0.6657, 0.1616, 0.9351], ["O", 0.7359, 0.3913, 0.7985], ["N", 0.5231, 0.6615, 0.9079], ["Sc", 0.8415, 0.9539, 0.6984], ["O", 0.2112, 0.3529, 0.9574], ["O", 0.2618, 0.3164, 0.785], ["Hf", 0.2593, 0.8683, 0.815], ["O", 0.3149, 0.5826, 0.7852], ["O", 0.0909, 0.0726, 0.8306], ["Hf", 0.5393, 0.9123, 0.755], ["O", 0.4818, 0.1339, 0.9104], ["N", 0.1609, 0.8638, 0.8968], ["O", 0.2978, 0.0319, 0.8416], ["N", 0.1495, 0.8286, 0.9585], ["O", 0.4654, 0.2125, 0.787], ["N", 0.3218, 0.1493, 0.9547], ["Hf", 0.1664, 0.1711, 0.9294], ["O", 0.9901, 0.1554, 0.7175], ["O", 0.6938, 0.8432, 0.9568], ["O", 0.8385, 0.6798, 0.9601]]}, "structure_after_r2scan": {"lattice_angstrom": [[9.567, 5.524, 0.0], [-9.567, 5.524, 0.0], [0.0, 0.0, 44.527]], "sites_fractional": [["Ga", 0.9992, 0.4979, 0.6298], ["Ga", 0.1627, 0.8314, 0.6297], ["Ga", 0.0006, 0.9997, 0.6297], ["Ga", 0.1668, 0.3313, 0.6296], ["Ga", 0.3314, 0.669, 0.6292], ["Ga", 0.3357, 0.1685, 0.63], ["Ga", 0.499, 0.5021, 0.6283], ["Ga", 0.6678, 0.8341, 0.6302], ["Ga", 0.4986, 0.9986, 0.6313], ["Ga", 0.666, 0.3313, 0.6295], ["Ga", 0.8319, 0.6675, 0.6295], ["Ga", 0.8304, 0.1665, 0.6307], ["N", 0.1636, 0.6647, 0.6153], ["N", 0.3309, 0.999, 0.6162], ["N", 0.1677, 0.1661, 0.6154], ["N", 0.3304, 0.5007, 0.6156], ["N", 0.5011, 0.8335, 0.6155], ["N", 0.5013, 0.3354, 0.6153], ["N", 0.6671, 0.6682, 0.6151], ["N", 0.8336, 0.0015, 0.6163], ["N", 0.6649, 0.165, 0.6153], ["N", 0.8333, 0.499, 0.616], ["N", 0.9989, 0.8335, 0.6152], ["N", 0.9989, 0.332, 0.6161], ["Ga", 0.1662, 0.6664, 0.5717], ["Ga", 0.3333, 1.0, 0.5723], ["Ga", 0.167, 0.1665, 0.5718], ["Ga", 0.3327, 0.5002, 0.5717], ["Ga", 0.5006, 0.8339, 0.572], ["Ga", 0.5002, 0.3334, 0.5717], ["Ga", 0.6671, 0.6674, 0.5716], ["Ga", 0.8332, 0.0003, 0.5722], ["Ga", 0.6662, 0.166, 0.5719], ["Ga", 0.8333, 0.4998, 0.572], ["Ga", 0.0001, 0.8336, 0.5717], ["Ga", 0.9996, 0.333, 0.5721], ["N", 0.0, 0.5, 0.5574], ["N", 0.1667, 0.8333, 0.5574], ["N", 0.0, 0.0, 0.5574], ["N", 0.1667, 0.3333, 0.5574], ["N", 0.3333, 0.6667, 0.5574], ["N", 0.3333, 0.1667, 0.5574], ["N", 0.5, 0.5, 0.5574], ["N", 0.6667, 0.8333, 0.5574], ["N", 0.5, 0.0, 0.5574], ["N", 0.6667, 0.3333, 0.5574], ["N", 0.8333, 0.6667, 0.5574], ["N", 0.8333, 0.1667, 0.5574], ["Ga", 0.0, 0.5, 0.5135], ["Ga", 0.1667, 0.8333, 0.5135], ["Ga", 0.0, 0.0, 0.5135], ["Ga", 0.1667, 0.3333, 0.5135], ["Ga", 0.3333, 0.6667, 0.5135], ["Ga", 0.3333, 0.1667, 0.5135], ["Ga", 0.5, 0.5, 0.5135], ["Ga", 0.6667, 0.8333, 0.5135], ["Ga", 0.5, 0.0, 0.5135], ["Ga", 0.6667, 0.3333, 0.5135], ["Ga", 0.8333, 0.6667, 0.5135], ["Ga", 0.8333, 0.1667, 0.5135], ["N", 0.1667, 0.6667, 0.4991], ["N", 0.3333, 1.0, 0.4991], ["N", 0.1667, 0.1667, 0.4991], ["N", 0.3333, 0.5, 0.4991], ["N", 0.5, 0.8333, 0.4991], ["N", 0.5, 0.3333, 0.4991], ["N", 0.6667, 0.6667, 0.4991], ["N", 0.8333, 1.0, 0.4991], ["N", 0.6667, 0.1667, 0.4991], ["N", 0.8333, 0.5, 0.4991], ["N", 0.0, 0.8333, 0.4991], ["N", 1.0, 0.3333, 0.4991], ["Ga", 0.1667, 0.6667, 0.4551], ["Ga", 0.3333, 1.0, 0.4551], ["Ga", 0.1667, 0.1667, 0.4551], ["Ga", 0.3333, 0.5, 0.4551], ["Ga", 0.5, 0.8333, 0.4551], ["Ga", 0.5, 0.3333, 0.4551], ["Ga", 0.6667, 0.6667, 0.4551], ["Ga", 0.8333, 1.0, 0.4551], ["Ga", 0.6667, 0.1667, 0.4551], ["Ga", 0.8333, 0.5, 0.4551], ["Ga", 0.0, 0.8333, 0.4551], ["Ga", 1.0, 0.3333, 0.4551], ["N", 0.0, 0.5, 0.4408], ["N", 0.1667, 0.8333, 0.4408], ["N", 0.0, 0.0, 0.4408], ["N", 0.1667, 0.3333, 0.4408], ["N", 0.3333, 0.6667, 0.4408], ["N", 0.3333, 0.1667, 0.4408], ["N", 0.5, 0.5, 0.4408], ["N", 0.6667, 0.8333, 0.4408], ["N", 0.5, 0.0, 0.4408], ["N", 0.6667, 0.3333, 0.4408], ["N", 0.8333, 0.6667, 0.4408], ["N", 0.8333, 0.1667, 0.4408], ["Ga", 0.0, 0.5, 0.3968], ["Ga", 0.1667, 0.8333, 0.3968], ["Ga", 0.0, 0.0, 0.3968], ["Ga", 0.1667, 0.3333, 0.3968], ["Ga", 0.3333, 0.6667, 0.3968], ["Ga", 0.3333, 0.1667, 0.3968], ["Ga", 0.5, 0.5, 0.3968], ["Ga", 0.6667, 0.8333, 0.3968], ["Ga", 0.5, 0.0, 0.3968], ["Ga", 0.6667, 0.3333, 0.3968], ["Ga", 0.8333, 0.6667, 0.3968], ["Ga", 0.8333, 0.1667, 0.3968], ["N", 0.1667, 0.6667, 0.3824], ["N", 0.3333, 1.0, 0.3824], ["N", 0.1667, 0.1667, 0.3824], ["N", 0.3333, 0.5, 0.3824], ["N", 0.5, 0.8333, 0.3824], ["N", 0.5, 0.3333, 0.3824], ["N", 0.6667, 0.6667, 0.3824], ["N", 0.8333, 1.0, 0.3824], ["N", 0.6667, 0.1667, 0.3824], ["N", 0.8333, 0.5, 0.3824], ["N", 0.0, 0.8333, 0.3824], ["N", 1.0, 0.3333, 0.3824], ["H", 0.3333, 1.0, 0.3595], ["H", 0.1667, 0.1667, 0.3595], ["H", 0.3333, 0.5, 0.3595], ["H", 0.5, 0.8333, 0.3595], ["H", 0.6667, 0.6667, 0.3595], ["H", 0.6667, 0.1667, 0.3595], ["H", 0.8333, 0.5, 0.3595], ["H", 0.0, 0.8333, 0.3595], ["H", 1.0, 0.3333, 0.3595], ["Ga", 0.0025, 0.5009, 0.0067], ["Ga", 0.1641, 0.8351, 0.9991], ["Ga", 0.0021, 0.0061, 0.0006], ["Ga", 0.1741, 0.3345, 0.9981], ["Ga", 0.3379, 0.6653, 0.9992], ["Ga", 0.3282, 0.1594, 0.9977], ["Ga", 0.5008, 0.4988, 0.0018], ["Ga", 0.6707, 0.8367, 0.9995], ["Ga", 0.4967, 0.9964, 0.9988], ["Ga", 0.6648, 0.3308, 0.0009], ["Ga", 0.8367, 0.6719, 0.0011], ["Ga", 0.8322, 0.1649, 0.0002], ["N", 0.1704, 0.6677, 0.0139], ["N", 0.3325, 0.9983, 0.0147], ["N", 0.1702, 0.1697, 0.0148], ["N", 0.3352, 0.5, 0.0149], ["N", 0.5022, 0.8324, 0.0141], ["N", 0.4979, 0.3295, 0.0142], ["N", 0.6673, 0.668, 0.0146], ["N", 0.8332, 0.0013, 0.015], ["N", 0.6662, 0.1658, 0.0146], ["N", 0.8337, 0.5002, 0.0141], ["N", 0.9999, 0.8378, 0.0153], ["N", 0.0032, 0.3327, 0.0132], ["Ga", 0.1696, 0.6693, 0.0585], ["Ga", 0.3337, 0.0007, 0.0578], ["Ga", 0.168, 0.1672, 0.058], ["Ga", 0.3333, 0.4999, 0.0582], ["Ga", 0.5007, 0.8337, 0.0577], ["Ga", 0.4983, 0.3317, 0.058], ["Ga", 0.6664, 0.6675, 0.0583], ["Ga", 0.8331, 0.9995, 0.0584], ["Ga", 0.6658, 0.1656, 0.0581], ["Ga", 0.8317, 0.5, 0.059], ["Ga", 0.0006, 0.8349, 0.0584], ["Ga", 0.0008, 0.3312, 0.0584], ["N", 0.0, 0.5, 0.0727], ["N", 0.1667, 0.8333, 0.0727], ["N", 0.0, 0.0, 0.0727], ["N", 0.1667, 0.3333, 0.0727], ["N", 0.3333, 0.6667, 0.0727], ["N", 0.3333, 0.1667, 0.0727], ["N", 0.5, 0.5, 0.0727], ["N", 0.6667, 0.8333, 0.0727], ["N", 0.5, 0.0, 0.0727], ["N", 0.6667, 0.3333, 0.0727], ["N", 0.8333, 0.6667, 0.0727], ["N", 0.8333, 0.1667, 0.0727], ["Ga", 0.0, 0.5, 0.1167], ["Ga", 0.1667, 0.8333, 0.1167], ["Ga", 0.0, 0.0, 0.1167], ["Ga", 0.1667, 0.3333, 0.1167], ["Ga", 0.3333, 0.6667, 0.1167], ["Ga", 0.3333, 0.1667, 0.1167], ["Ga", 0.5, 0.5, 0.1167], ["Ga", 0.6667, 0.8333, 0.1167], ["Ga", 0.5, 0.0, 0.1167], ["Ga", 0.6667, 0.3333, 0.1167], ["Ga", 0.8333, 0.6667, 0.1167], ["Ga", 0.8333, 0.1667, 0.1167], ["N", 0.1667, 0.6667, 0.131], ["N", 0.3333, 1.0, 0.131], ["N", 0.1667, 0.1667, 0.131], ["N", 0.3333, 0.5, 0.131], ["N", 0.5, 0.8333, 0.131], ["N", 0.5, 0.3333, 0.131], ["N", 0.6667, 0.6667, 0.131], ["N", 0.8333, 1.0, 0.131], ["N", 0.6667, 0.1667, 0.131], ["N", 0.8333, 0.5, 0.131], ["N", 0.0, 0.8333, 0.131], ["N", 1.0, 0.3333, 0.131], ["Ga", 0.1667, 0.6667, 0.175], ["Ga", 0.3333, 1.0, 0.175], ["Ga", 0.1667, 0.1667, 0.175], ["Ga", 0.3333, 0.5, 0.175], ["Ga", 0.5, 0.8333, 0.175], ["Ga", 0.5, 0.3333, 0.175], ["Ga", 0.6667, 0.6667, 0.175], ["Ga", 0.8333, 1.0, 0.175], ["Ga", 0.6667, 0.1667, 0.175], ["Ga", 0.8333, 0.5, 0.175], ["Ga", 0.0, 0.8333, 0.175], ["Ga", 1.0, 0.3333, 0.175], ["N", 0.0, 0.5, 0.1894], ["N", 0.1667, 0.8333, 0.1894], ["N", 0.0, 0.0, 0.1894], ["N", 0.1667, 0.3333, 0.1894], ["N", 0.3333, 0.6667, 0.1894], ["N", 0.3333, 0.1667, 0.1894], ["N", 0.5, 0.5, 0.1894], ["N", 0.6667, 0.8333, 0.1894], ["N", 0.5, 0.0, 0.1894], ["N", 0.6667, 0.3333, 0.1894], ["N", 0.8333, 0.6667, 0.1894], ["N", 0.8333, 0.1667, 0.1894], ["Ga", 0.0, 0.5, 0.2333], ["Ga", 0.1667, 0.8333, 0.2333], ["Ga", 0.0, 0.0, 0.2333], ["Ga", 0.1667, 0.3333, 0.2333], ["Ga", 0.3333, 0.6667, 0.2333], ["Ga", 0.3333, 0.1667, 0.2333], ["Ga", 0.5, 0.5, 0.2333], ["Ga", 0.6667, 0.8333, 0.2333], ["Ga", 0.5, 0.0, 0.2333], ["Ga", 0.6667, 0.3333, 0.2333], ["Ga", 0.8333, 0.6667, 0.2333], ["Ga", 0.8333, 0.1667, 0.2333], ["N", 0.1667, 0.6667, 0.2477], ["N", 0.3333, 1.0, 0.2477], ["N", 0.1667, 0.1667, 0.2477], ["N", 0.3333, 0.5, 0.2477], ["N", 0.5, 0.8333, 0.2477], ["N", 0.5, 0.3333, 0.2477], ["N", 0.6667, 0.6667, 0.2477], ["N", 0.8333, 1.0, 0.2477], ["N", 0.6667, 0.1667, 0.2477], ["N", 0.8333, 0.5, 0.2477], ["N", 0.0, 0.8333, 0.2477], ["N", 1.0, 0.3333, 0.2477], ["H", 0.3333, 1.0, 0.2706], ["H", 0.1667, 0.1667, 0.2706], ["H", 0.3333, 0.5, 0.2706], ["H", 0.5, 0.8333, 0.2706], ["H", 0.6667, 0.6667, 0.2706], ["H", 0.6667, 0.1667, 0.2706], ["H", 0.8333, 0.5, 0.2706], ["H", 0.0, 0.8333, 0.2706], ["H", 1.0, 0.3333, 0.2706], ["N", 0.4914, 0.9989, 0.6733], ["Sc", 0.5084, 0.3621, 0.6924], ["N", 0.4936, 0.9872, 0.9569], ["O", 0.2198, 0.1215, 0.8876], ["O", 0.7235, 0.0798, 0.8224], ["O", 0.9595, 0.1708, 0.7885], ["O", 0.5727, 0.8399, 0.8547], ["O", 0.0002, 0.4695, 0.7862], ["N", 0.1728, 0.4531, 0.7323], ["O", 0.6497, 0.3142, 0.6711], ["O", 0.6732, 0.8272, 0.6722], ["O", 0.8563, 0.8881, 0.8518], ["O", 0.9621, 0.4943, 0.856], ["Hf", 0.311, 0.9499, 0.9316], ["O", 0.0526, 0.3035, 0.8411], ["Sc", 0.858, 0.0337, 0.9296], ["O", 0.6189, 0.8008, 0.7761], ["O", 0.844, 0.6689, 0.6703], ["Hf", 0.3709, 0.1324, 0.7459], ["O", 0.8546, 0.3039, 0.7258], ["O", 0.5626, 0.1549, 0.8511], ["Sc", 0.5076, 0.8242, 0.9318], ["O", 0.5525, 0.6161, 0.8309], ["O", 0.6519, 0.3185, 0.9588], ["Hf", 0.35, 0.459, 0.753], ["Sc", 0.1072, 0.3695, 0.7998], ["Hf", 0.3247, 0.8421, 0.6962], ["O", 0.4272, 0.3197, 0.8375], ["O", 0.1503, 0.8005, 0.671], ["O", 0.9797, 0.596, 0.9095], ["O", 0.813, 0.6522, 0.7899], ["Hf", 0.1659, 0.6918, 0.8806], ["Hf", 0.4193, 0.1963, 0.8714], ["O", 0.5769, 0.2686, 0.7261], ["Hf", 0.5942, 0.4691, 0.8158], ["O", 0.7962, 0.3052, 0.9], ["O", 0.2774, 0.7279, 0.84], ["Sc", 0.8597, 0.1499, 0.7509], ["O", 0.6761, 0.138, 0.7655], ["Hf", 0.9666, 0.635, 0.6945], ["N", 0.4448, 0.9193, 0.7961], ["Sc", 0.6621, 0.7245, 0.8673], ["O", 0.1745, 0.5088, 0.8961], ["Hf", 0.3227, 0.5139, 0.9246], ["O", 0.0547, 0.7656, 0.8414], ["O", 0.838, 0.5569, 0.7305], ["Sc", 0.2688, 0.1698, 0.8094], ["Hf", 0.798, 0.4903, 0.8854], ["O", 0.5878, 0.3822, 0.8944], ["Sc", 0.7549, 0.3774, 0.7527], ["O", 0.8141, 0.1609, 0.959], ["Hf", 0.063, 0.9403, 0.866], ["O", 0.4962, 0.5127, 0.6696], ["O", 0.005, 0.0534, 0.9612], ["Hf", 0.9082, 0.0832, 0.8318], ["O", 0.3439, 0.8017, 0.9072], ["O", 0.1832, 0.0127, 0.7235], ["O", 0.024, 0.226, 0.914], ["O", 0.7604, 0.5475, 0.8448], ["Hf", 0.0314, 0.3467, 0.6993], ["O", 0.3582, 0.6548, 0.9584], ["O", 0.8714, 0.8403, 0.7354], ["O", 0.3444, 0.1998, 0.6712], ["Sc", 0.4583, 0.7389, 0.8188], ["Hf", 0.4876, 0.3221, 0.9362], ["O", 0.8544, 0.1215, 0.8721], ["Hf", 0.7004, 0.6887, 0.759], ["O", 0.4293, 0.9967, 0.7308], ["O", 0.6663, 0.0033, 0.9113], ["O", 0.5413, 0.597, 0.7271], ["O", 0.2136, 0.9993, 0.7799], ["Hf", 0.6498, 0.1543, 0.6962], ["O", 0.5209, 0.4935, 0.9599], ["Sc", 0.6665, 0.6645, 0.9369], ["O", 0.9973, 0.4911, 0.6734], ["Hf", 0.9845, 0.3326, 0.8818], ["O", 0.9726, 0.9462, 0.9098], ["O", 0.0038, 0.003, 0.6711], ["O", 0.7848, 0.6655, 0.9008], ["O", 0.3395, 0.6907, 0.6708], ["Sc", 0.6464, 0.0362, 0.8662], ["Hf", 0.9294, 0.5814, 0.8145], ["Sc", 0.1682, 0.152, 0.6956], ["O", 0.8204, 0.1759, 0.6724], ["O", 0.3441, 0.3486, 0.9122], ["Hf", 0.9882, 0.7701, 0.9277], ["O", 0.1317, 0.7361, 0.7264], ["Hf", 0.5968, 0.1471, 0.8061], ["O", 0.7037, 0.9969, 0.7238], ["Sc", 0.1676, 0.6089, 0.7581], ["O", 0.3474, 0.2948, 0.7263], ["O", 0.0981, 0.7297, 0.7853], ["Sc", 0.4972, 0.6764, 0.6914], ["Sc", 0.0632, 0.8534, 0.7521], ["O", 0.4064, 0.7556, 0.7272], ["O", 0.5417, 0.4948, 0.7749], ["O", 0.1529, 0.3148, 0.6709], ["Hf", 0.6608, 0.1609, 0.9352], ["O", 0.7249, 0.3762, 0.7999], ["N", 0.5196, 0.6604, 0.9082], ["Sc", 0.8418, 0.9495, 0.6993], ["O", 0.2088, 0.3527, 0.9577], ["O", 0.2504, 0.3124, 0.7845], ["Hf", 0.2495, 0.8673, 0.8142], ["O", 0.3043, 0.5788, 0.7849], ["O", 0.0897, 0.0781, 0.8313], ["Hf", 0.5375, 0.9128, 0.7555], ["O", 0.4782, 0.1359, 0.9105], ["N", 0.1542, 0.8606, 0.8966], ["O", 0.2905, 0.0301, 0.8411], ["N", 0.1453, 0.8303, 0.9582], ["O", 0.4579, 0.2039, 0.7865], ["N", 0.3189, 0.1493, 0.9547], ["Hf", 0.1618, 0.1692, 0.9293], ["O", 0.9911, 0.1519, 0.7175], ["O", 0.6894, 0.843, 0.957], ["O", 0.835, 0.678, 0.9604]]}, "definitions": "The barrier for holes is the channel's valence edge less the insulator's, and that for electrons is the insulator's conduction edge less the channel's. By our own rule, the glass's valence edge passes over one filled level for every 20 anions, which in oxides usually puts it 0.2 to 0.7 eV under the highest, and with nitrogen can put it further. Its conduction edge passes over up to as many empty levels that are spread over fewer than ten atoms.", "run_times": ["r²SCAN and HSE06 on the channel's crystal (4 atoms): 11 s on 16 vCPUs (Intel Xeon).", "melt, quench and vibrations of the glass with PET-MAD, 6 runs (103 atoms): 2,194 to 2,253 s each on 4 vCPUs (AMD EPYC).", "r²SCAN relaxation of the glass in the DFT code, 6 runs (103 atoms): 205 to 877 s each on 16 vCPUs (AMD EPYC, Intel Xeon).", "levels of the glass in the DFT code, once with HSE06 and twice with dielectric-dependent PBE0, 6 runs (103 atoms): 494 to 737 s each on 16 vCPUs (AMD EPYC, Intel Xeon).", "melt and quench of the insulator on the channel with PET-MAD, 10 runs (285 atoms): 763 to 2,072 s each on 16 vCPUs (AMD EPYC, Intel Xeon).", "r²SCAN relaxation of the stack in the DFT code, 10 runs (375 atoms): 367 to 863 s each on 16 vCPUs (AMD EPYC, Intel Xeon)."]}